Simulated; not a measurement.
{"formula": "C2HN3PbS", "space_group": "Pbca", "property": "band gap under pressure", "method": {"name": "r²SCAN+rVV10, from cells of slightly less and more volume with the shape and atoms relaxed, at 0 K", "program": "dft", "known_error": "In our tests of r²SCAN on nine mostly stiff crystals without moments, the gap's dE/d ln V was on average 1.0 eV from the measured one and its dE/dP 7 meV per GPa, though a soft crystal's error per GPa can be many times that."}, "notes": ["The slopes leave out spin–orbit coupling, which can change them.", "The remaining notes are on the crystal's structure and ground state.", "The gap in r²SCAN+rVV10 is typically 20 to 30% too narrow, by our tests.", "With spin–orbit coupling a gap in r²SCAN+rVV10 is usually too narrow, so it needn't be nearer the real one than the gap without."], "caution": "The crystal's structure or ground state is in some doubt; see the notes after the results.", "structure": {"cell": {"a": 8.385, "b": 12.988, "c": 8.881}, "sites": [["Pb", "8c", 0.117, 0.1799, 0.0228], ["C", "8c", 0.134, 0.6359, 0.7412], ["C", "8c", 0.1768, 0.0166, 0.3136], ["N", "8c", 0.0885, 0.5749, 0.6278], ["N", "8c", 0.1162, 0.0239, 0.176], ["N", "8c", 0.1903, 0.5812, 0.86], ["H", "8c", 0.2129, 0.0823, 0.3798], ["S", "8c", 0.1205, 0.7307, 0.2361]], "relaxed_in": "r²SCAN+rVV10", "starting_structure": "a measured one from the Crystallography Open Database"}, "values": {"gap_slope_with_pressure_meV_per_GPa": -149, "gap_slope_with_log_volume_eV": 2.67, "least_direct_gap_slope_with_log_volume_eV": 2.71, "hydrostatic_bulk_modulus_GPa": 17.9}, "ground_state": {"method": "r²SCAN+rVV10", "program": "dft", "energy_above_hull_meV_per_atom": 239, "band_gap_eV": 2.53, "band_gap_with_spin_orbit_eV": 2.22, "magnetic_order": "none"}, "notes_on_the_results": {"notes": ["With 2% less and more volume (steps of 0.02 in ln V), and the shape and atoms relaxed, the pressure changes by +0.38 and −0.34 GPa, which is a bulk modulus of 17.9 GPa. Each 1% of volume changes a by 0.76%, b by 0.22% and c by 0.02%.", "The r²SCAN+rVV10 gap changes by −50 meV when squeezed and by +57 meV when stretched, so dE/d ln V is 2.67 eV and dE/dP is −149.1 meV per GPa.", "The least direct gap changes by −51 meV when squeezed and by +58 meV when stretched, so its dE/d ln V is 2.71 eV and its dE/dP is −151.2 meV per GPa.", "The remaining notes are on the crystal's structure and ground state.", "The ground state's band edges weren't searched for again with spin–orbit coupling, so its gap with that may be too wide."]}, "run_times": {"this_property": ["r²SCAN+rVV10 relaxation in a fixed cell, 8 runs (64 atoms, 36 k-points): from 37 s (4 steps) to 2.2 min (8 steps) on 16 vCPUs, summing to 11 min.", "r²SCAN+rVV10 single point with band energies, 3 runs (64 atoms, bands at 20 k-points): from 22 s (18 k-points) to 36 s (12 k-points) on 16 vCPUs (Intel Xeon), summing to 87 s.", "Together these used 3.2 vCPU-hours."]}}